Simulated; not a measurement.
{"formula": "ZnCN2", "space_group": "I-42d", "property": "barrier to an ion's migration", "of": {"ion": "Zn", "charge": 2, "mechanism": "interstitial", "path": "the easiest"}, "method": {"name": "r²SCAN in a supercell, on paths from nudged elastic bands in the learned potential PET-MAD", "program": "The DFT code, with UPET 0.3.1 and ASE 3.30 for the paths", "known_error": "For insulators' own interstitials we have compared only four barriers with measurements, and plain r²SCAN was 0.2 to 0.4 eV too low for F in three fluorites, and 0.06 for Ag in AgBr."}, "notes": ["The barrier is the least energy, above the lowest form of one isolated interstitial, at which the hops that were found join into an endless path. The energy to make the interstitial, its binding to other defects, and zero-point motion are left out.", "The supercell has 48 atoms and repeats every 8.8 Å, with the crystal's lattice held. The interstitial is made by adding Zn²⁺, against a uniform background charge, so no polaron goes with it.", "The potential's own values and the hops' lengths come from structures that the learned potential PET-MAD relaxed and DFT didn't. The potential was trained on r²SCAN, and has no notion of charge.", "The ions may move in turn, so at the saddle the one that moves farthest needn't be in the bottleneck.", "The limiting hop is that of DFT's path, and needn't be the one that sets the potential's own barrier.", "Within one search, any second potential only recalculates the energies, with no atom moved, and its figures aren't given here.", "Fixed settings of the search for hops, unless a run says otherwise: BFGS relaxes the defect's forms to 0.015 eV/Å or for 150 steps, whichever comes first. A band starts with 5 to 9 images between its ends, and has springs of 1 eV/Å² and the improved tangent. FIRE moves it to 0.3 eV/Å or for 25 steps, and then, with its top image climbing and looser limits for the others, to 0.04 eV/Å or for 80 steps. A band that passes a resting place is split there. A top image that hasn't settled is then moved on its own, by BFGS. A hop is given up if its ends relax to other places, if over 0.12 eV/Å is left on its top image, or if an atom jumps over 2.2 Å between images. In a larger cell BFGS relaxes each form and saddle to 0.01 eV/Å or for 110 steps, with a saddle kept from moving along its band. Any band still running 120 minutes into the search is stopped, and so is any relaxation at 180 minutes.", "Fixed settings of DFT's correction of a hop: it takes up to 10 quasi-Newton steps, which start from the potential's force constants and move no atom over 0.2 Å. They end once the next is predicted to change the energy by under 0.02 eV, or 0.06 after the last that is allowed, and that change is added. A saddle whose first forces reach 0.15 eV/Å (rms) is also tested by a step off it, if any step is left.", "The remaining notes are on the crystal's structure and ground state.", "The gap in r²SCAN is typically 20 to 30% too narrow, by our tests."], "caution": "Some of these results are doubtful; see the notes after them.", "structure": {"cell": {"a": 8.785, "c": 5.412}, "sites": [["Zn", "8d", 0.0464, 0.25, 0.125], ["C", "8d", 0.5686, 0.25, 0.125], ["N", "16e", 0.0724, 0.6913, 0.4201]], "relaxed_in": "r²SCAN", "starting_structure": "a measured one from the Crystallography Open Database"}, "values": {"barrier_eV": 0.09, "path_crosses_the_crystal": "in all three directions", "hops_calculated_in_DFT": [{"between": "form B and form C", "length_Å": 1.06, "saddle_above_the_lowest_form_eV": 0.06}, {"between": "form B and form C", "length_Å": 1.11, "saddle_above_the_lowest_form_eV": 0.07}, {"between": "form B and form A", "atoms_move_by_Å": [1.12, 1.06], "saddle_above_the_lowest_form_eV": 0.09}, {"between": "form A and form C", "length_Å": 1.1, "saddle_above_the_lowest_form_eV": 0.14}, {"between": "form C and form D", "length_Å": 1.13, "saddle_above_the_lowest_form_eV": 0.18}], "energy_above_the_lowest_form_eV": {"form B": 0.0, "form A": 0.03, "form C": 0.06, "form D": 0.18}, "neighbours_of_the_ion_that_moves_farthest": {"at_the_limiting_saddle": "3 N at 1.91 to 1.97 Å, 2 more N at 2.67 to 2.79 Å and 3 C at 2.81 to 2.99 Å", "nearest_other_atom_there": "Zn at 2.81 Å", "nearest_N_there_had_they_not_moved": "1.79 to 1.97 Å"}, "by_the_learned_potential_alone": {"barrier_without_size_correction_eV": null, "energies_along_the_limiting_hop_without_size_correction_eV": [0.06, 0.09, 0.13, 0.07, 0.0, 0.06, 0.12, 0.08, 0.04], "limiting_hop_bows_by_Å": 0.2}}, "ground_state": {"method": "r²SCAN", "program": "dft", "energy_above_hull_meV_per_atom": 0, "magnetic_order": "none"}, "notes_on_the_results": {"notes": ["As the potential relaxes it in this supercell, without DFT, the interstitial can rest in several forms. Form A is a pair of Zn atoms 2.62 Å apart, in place of one on a site of Zn. Form B, which is 0.02 eV higher, is spread out, with 3 Zn atoms off their sites in place of 2, whose sites span 3.44 Å. Form C, which is 0.11 eV higher, is a pair of Zn atoms 2.97 Å apart, in place of one on a site of Zn. Form D, which is 0.29 eV higher, is at (0.00, 0.00, 0.00), with 4 N at 1.98 Å and 4 Zn at 2.67 Å.", "The barrier isn't corrected for the strain between the defect and its periodic copies, which is often worth 0.1 eV. The potential's correction, from a cell of 240 atoms (16.1 Å), wasn't applied, since the potential is too far from r²SCAN here.", "In the potential, and before any correction for the cell's size, the limiting hop has a resting place on the way, 0.13 eV below the saddle.", "On the potential's interstitial and saddle, r²SCAN found forces of 0.21 eV/Å (rms). Relaxing them in r²SCAN moved atoms by up to 0.09 Å. That took 1 step for the interstitial and 1 step for the saddle.", "The potential's own barrier has no value, since the interstitial's forms shift against each other by 0.72 eV between supercells of 48 and 240 atoms. Taken as they stand, its energies give 0.19 eV in this supercell.", "The search follows a limited number of forms and hops, and can miss a lower path. Of 9 candidate hops, 6 were followed to a saddle.", "The remaining notes are on the crystal's structure and ground state.", "Learned potentials relaxed some other structures of this formula and put them higher, and DFT didn't calculate them, so one may still be lower."]}, "run_times": {"this_property": ["The learned potential PET-MAD, relaxations and nudged elastic bands for an interstitial's hops (49 atoms, at least 6 paths, minima and saddles relaxed again with 241 atoms): 8.7 min on 16 vCPUs (Intel Xeon).", "The learned potential PET-MAD, finite-difference Hessian to precondition DFT's steps, 9 runs (49 atoms): 26 to 68 s each on 4 vCPUs, summing to 6.3 min.", "r²SCAN single point, 23 runs (49 atoms, 1 k-point, charged cell): 9 to 27 s each on 4 vCPUs (AMD EPYC), summing to 4.3 min.", "Together these used 3.0 vCPU-hours."]}}